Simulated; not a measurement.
{"formula": "PrBi2O4Cl", "space_group": "P4/mmm", "property": "lattice thermal conductivity", "of": {"temperature_K": 300}, "method": {"name": "the phonons' Boltzmann equation with three-phonon, four-phonon and isotope scattering, and wave-like tunnelling between branches, on forces from r²SCAN", "program": "Our DFT code, phono3py 4.13 and FourPhonon 1.3, with our own scripts for the force constants", "known_error": "In our test of r²SCAN near 300 K on 44 crystals that are bonded in three dimensions, it lay typically 13% above single crystals' measured values and 50% above polycrystals', and one in ten was off by a factor of 2."}, "notes": ["The conductivity is a mean over directions, for the perfect lattice as it is at 0 K, whether or not that survives to this temperature.", "The force constants were fitted to the forces in 90 randomly displaced supercells, with Born charges found by perturbation theory in our DFT code with r²SCAN.", "The strongest bonds set the cubic forces' share, which says little of a loosely held atom.", "The carriers' medians are weighted by the heat that each mode carries, and that of the free path needn't be the product of the other two. These medians follow whichever modes still carry the heat, so more scattering can raise them.", "The carriers' speed along a direction is only its part that way, and the figures that name no direction are of the mean.", "Branches are counted from the lowest at each wavevector.", "The phonons' mesh has 1,183 wavevectors, and a listed mode's share of the heat is that of all its equivalent wavevectors together. The modes nearest Γ also stand for the longer waves that the mesh misses, so their shares, and those of the lowest frequencies, depend on the mesh.", "Tunnelling between branches is in the conductivity, and is left out of the shares of the heat and of the medians.", "The grains' walls are taken to scatter every phonon. The values by axis within one grain have the bulk crystal's tunnelling.", "The 4f levels of Pr, which scatter phonons and hold heat in a real crystal, are left out.", "Wavevectors q are in the reciprocal axes of the conventional cell.", "The vibrations are calculated without spin–orbit coupling, which can shift them with such heavy atoms.", "Our tests of these vibrations against measurement had no crystal with a partly filled 4f shell in the core.", "The remaining notes are on the crystal's structure and ground state.", "Pr is calculated as trivalent, with its 4f electrons held in the core, so their moment and levels are left out. Its PAW file is pslibrary's, regenerated with an added f projector that was set by agreement with VASP.", "Pr's filled 4f level can really lie above the anions' bands, and narrow the gap greatly.", "The gap in r²SCAN is typically 20 to 30% too narrow, by our tests.", "With spin–orbit coupling a gap in r²SCAN is usually too narrow, so it needn't be nearer the real one than the gap without.", "The ground state's values with spin–orbit coupling are our DFT code's without it, plus the changes that VASP finds in r²SCAN, since our DFT code can't add it with our PAW files that hold 4f electrons in the core."], "caution": "Some of these results are doubtful; see the notes after them.", "values": {"conductivity_W_per_m_K": 5.3, "conductivity_by_axis_W_per_m_K": {"a": 7.4, "b": 7.4, "c": 1.0}, "isotopically_pure_conductivity_W_per_m_K": 5.3, "conductivity_in_100_nm_grains_W_per_m_K": 4.1, "conductivity_by_axis_within_one_100_nm_grain_W_per_m_K": {"a": 5.8, "b": 5.8, "c": 0.8}, "frequency_below_which_heat_is_carried_in_100_nm_grains_cm-1": {"50%": 70, "90%": 320}, "percent_of_heat_by_the_lowest_three_branches_in_100_nm_grains": 58, "lattice_thermal_diffusivity_mm2_per_s": 2.6, "isochoric_heat_capacity_MJ_per_m3_K": 2.02, "heat_carriers": {"median_free_path_nm": 23, "median_speed_km_per_s": 2.2, "median_lifetime_ps": 11, "percent_of_heat_capacity_that_carries_half_the_heat": 3.3}, "heat_carriers_along_the_best_direction": {"median_speed_km_per_s": 1.9, "median_lifetime_ps": 11, "percent_of_heat_capacity_that_carries_half_the_heat": 2.2}, "heat_carriers_along_the_worst_direction": {"median_speed_km_per_s": 1.0, "median_lifetime_ps": 18, "percent_of_heat_capacity_that_carries_half_the_heat": 0.43}, "frequency_below_which_heat_is_carried_cm-1": {"50%": 60, "90%": 285}, "percent_of_heat_by_frequency_cm-1": {"0 to 50": 37, "50 to 100": 39, "100 to 150": 8, "150 to 200": 4, "200 to 250": 0, "250 to 300": 3, "300 to 350": 4, "350 to 400": 3, "over 400": 2}, "percent_of_heat_by_branch": {"1": 21, "2": 26, "3": 19, "4": 6, "5": 3, "6": 2, "7 to 24": 24}, "modes_that_carry_the_most_heat": [{"branch": 2, "at": "q = (1/13, 0, 0)", "equivalent_wavevectors": 4, "frequency_cm-1": 20, "speed_km_per_s": 2.9, "lifetime_ps": 92, "percent_of_heat": 3.1}, {"branch": 3, "at": "q = (1/13, 0, 0)", "equivalent_wavevectors": 4, "frequency_cm-1": 30, "speed_km_per_s": 4.5, "lifetime_ps": 25, "percent_of_heat": 2.0}, {"branch": 3, "at": "q = (1/13, 1/13, 1/7)", "equivalent_wavevectors": 8, "frequency_cm-1": 45, "speed_km_per_s": 4.2, "lifetime_ps": 21, "percent_of_heat": 2.0}, {"branch": 3, "at": "q = (1/13, 0, 1/7)", "equivalent_wavevectors": 8, "frequency_cm-1": 31, "speed_km_per_s": 4.0, "lifetime_ps": 19, "percent_of_heat": 2.0}, {"branch": 3, "at": "q = (1/13, 1/13, 0)", "equivalent_wavevectors": 4, "frequency_cm-1": 45, "speed_km_per_s": 4.5, "lifetime_ps": 26, "percent_of_heat": 1.7}, {"branch": 2, "at": "q = (2/13, 1/13, 1/7)", "equivalent_wavevectors": 16, "frequency_cm-1": 36, "speed_km_per_s": 2.4, "lifetime_ps": 29, "percent_of_heat": 1.6}, {"branch": 2, "at": "q = (1/13, 0, 1/7)", "equivalent_wavevectors": 8, "frequency_cm-1": 21, "speed_km_per_s": 2.7, "lifetime_ps": 32, "percent_of_heat": 1.5}, {"branch": 2, "at": "q = (2/13, 1/13, 0)", "equivalent_wavevectors": 8, "frequency_cm-1": 36, "speed_km_per_s": 2.5, "lifetime_ps": 35, "percent_of_heat": 1.1}], "heat_capacity_weighted_anharmonic_linewidth_percent_of_frequency": 3.4, "cubic_forces_at_classical_thermal_displacements_percent_of_harmonic": 15, "four_phonon_percent_of_heat_carrying_phonons_scattering": 13, "tunnelling_percent_of_conductivity": 4}, "structure": {"cell": {"a": 3.94, "c": 9.119}, "sites": [["Pr", "1a", 0, 0, 0], ["Bi", "2h", 0.5, 0.5, 0.282], ["O", "4i", 0, 0.5, 0.1642], ["Cl", "1b", 0, 0, 0.5]], "relaxed_in": "r²SCAN", "starting_structure": "a measured one from the Crystallography Open Database"}, "ground_state": {"method": "r²SCAN", "program": "our DFT code", "energy_above_hull_meV_per_atom": 0, "magnetic_order_without_4f_moments": "none"}, "notes_on_the_results": {"notes": ["The conductivity would be 20% higher without four-phonon scattering, and unchanged in the relaxation-time approximation.", "Our own correction for the longest sound waves, which phono3py's mesh samples poorly, gives 6% of the conductivity.", "Tunnelling isn't calculated again for the mean values without four-phonon scattering, with one isotope of each element and in grains, but is held at 0.22 W/(m K).", "By the fitted force constants, the lowest optical mode at Γ is 55 cm⁻¹, moving the atoms mostly perpendicular to c, with 97% of its kinetic energy on Bi; and the lowest mode of the waves that double the cell, at Z, is 16 cm⁻¹, moving the atoms mostly perpendicular to c, with 72% of its kinetic energy on Bi and 20% on Pr. Under 40 cm⁻¹ the fit can be off by tens of cm⁻¹, and can hide a weak instability.", "A separate calculation of its harmonic spectrum, by frozen waves, found no imaginary mode at its own wavevectors.", "The remaining notes are on the crystal's structure and ground state.", "The ground state's band edges weren't searched for again with spin–orbit coupling, so its gap with that may be too wide."]}, "run_times": {"this_property": ["Drawing of randomly displaced supercells: 1 s on 4 vCPUs (AMD EPYC).", "Our DFT code, r²SCAN single point, 64 runs: from 14 s (24 atoms, 12 k-points) to 40 s (40 atoms, 2×2×2 k-mesh) on 4 vCPUs (AMD EPYC), summing to 30 min.", "Our DFT code, r²SCAN single point, 30 runs: from 11 s (32 atoms, 18 k-points) to 35 s (40 atoms, 3×3×3 k-mesh) on 16 vCPUs (AMD EPYC), summing to 8.1 min.", "Our DFT code, r²SCAN DFPT permittivity and Born charges with their ground state (8 atoms, 100 k-points, 400-point k-mesh for the field's response in a reduced basis, 1,176-point k-mesh for the sum of the electric susceptibility): 1.9 min on 4 vCPUs (AMD EPYC).", "phono3py and FourPhonon, phonon Boltzmann transport with three-phonon scattering and randomly sampled four-phonon processes, after a fit of force constants to given forces (8 atoms, 1,183 three-phonon q-points): 2.2 min on 16 vCPUs (AMD EPYC).", "Together these used 4.9 vCPU-hours."]}}